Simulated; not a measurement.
{"formula": "CrSb", "space_group": "P6_3/mmc", "property": "Raman spectrum", "method": {"name": "harmonic modes at Γ, from force constants by displacements in r²SCAN", "program": "The DFT code, with our own scripts for the modes and their symmetries", "known_error": "In our tests on 8 metals, half of 23 measured Raman lines were met within 2.1%, but three were 13 to 15% off."}, "notes": ["The lines' areas aren't calculated.", "Scattering by magnons is left out.", "The k-points can move a metal's low modes far: in our tests a denser mesh raised one by half in one metal, and made a large imaginary one real in another.", "The values leave out spin–orbit coupling.", "The remaining notes are on the crystal's structure and ground state.", "r²SCAN can give a metal moments that are too large, or that the real one lacks, and can choose the wrong order.", "r²SCAN's large moments on Cr made several metals' volumes over 5% too large in our tests."], "caution": "Some of these results are doubtful; see the notes after them.", "values": {"lines_allowed_by_symmetry": 1, "strongest_line_cm-1": 132, "strongest_line_percent_of_area": null, "strongest_line_efficiency_1e-9_per_cm_per_sr": null, "total_efficiency_1e-9_per_cm_per_sr": null, "lines": [{"frequency_cm-1": 132, "symmetry": "E2g", "kinetic_energy_and_motion": "Sb 100%"}], "optical_modes_by_where_symmetry_allows_them": {"Raman": "E2g", "infrared": "A2u + E1u", "neither Raman nor infrared": "B1g + B2u + E2u"}}, "structure": {"cell": {"a": 4.171, "c": 5.541}, "sites": [["Cr", "2a", 0, 0, 0], ["Sb", "2c", "1/3", "2/3", 0.25]], "relaxed_in": "r²SCAN", "starting_structure": "a measured one from the Crystallography Open Database"}, "ground_state": {"method": "r²SCAN", "program": "dft", "energy_above_hull_meV_per_atom": 0, "magnetic_order": "antiferromagnetic"}, "notes_on_the_results": {"notes": ["In r²SCAN the crystal has no gap, so any laser would be in resonance.", "A separate calculation of its harmonic spectrum, by frozen waves, found no imaginary mode at its own wavevectors.", "The remaining notes are on the crystal's structure and ground state.", "Its volume ends 5% larger than in the measured structure from which it began, which is beyond the usual error."]}, "run_times": {"this_property": ["r²SCAN finite-difference Γ-point phonons with their ground state (4 atoms, 3,072 k-points, spin-polarised): 4.3 min on 16 vCPUs (AMD EPYC)."]}}